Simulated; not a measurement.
{"property": "adsorption energy", "adsorbate": "BuNH2", "adsorbate_name": "butylamine", "adsorbate_formula": "C4H11N", "surface": "TiN(111), with a full layer of O in the places of the next N, and H on one O in three", "series": ["Adsorption of ammonia and the primary amines, RNH2, on TiN(111), with a full layer of O in the places of the next N, and H on one O in three, changing the group R", "Adsorption of butyl compounds, BuX, on TiN(111), with a full layer of O in the places of the next N, and H on one O in three, changing the head group X", "Adsorption of BuNH2 on the metals, nitrides and oxides that meet in selective deposition, changing the surface", "Adsorption of BuNH2 on TiN(111), changing how the surface is ended"], "definition": "The energy of the slab with one adsorbate, less those of the relaxed clean slab and the free adsorbate, so that a negative one means binding. It has no zero-point, thermal or spin–orbit term.", "method": "Plane-wave PAW DFT, with a dipole correction and Gaussian smearing of 0.2 eV, extrapolated to none. r²SCAN+rVV10 relaxed the slabs at a cutoff of 570 eV with a shifted 2×2 mesh, and their energies are single points with a shifted 3×3 mesh. rev-vdW-DF2 and vdW-DF2 each relaxed the lowest structure and its references again, with no search of its own (so a looser form may be lower in it) and with the slab scaled to its own lattice, at 510 eV (570 for vdW-DF2). The free adsorbate is in a box, at Γ with 0.01 eV of smearing, relaxed from a conformer that the learned potential OrbMol chose. The DFT code's cutoffs are the middle of a smooth edge, and its single points have its search for lower electronic states. The slab's runs have no spin.", "slab": "The slab was cut from the bulk crystal, with 7 atomic layers, of which 4 are Ti. The lowest 3 are held at the bulk's places. A held layer of O covers its back. Its cell has 48 Ti, 36 N, 24 O and 4 H, and one adsorbate on one side, which is 1.08 per nm².", "search": "The learned potential PET-MAD with D3 and another learned potential proposed poses from 240 starts and 48 further moves. DFT took a few steps in 13 trials, and went on to relax 5. The search was for the whole molecule, and didn't look for its reactions, whose products may lie much lower. Starts were put in contact, so a barrier may lie between the gas and a structure here.", "known_errors": "This sort of face wasn't checked against measurements. On others r²SCAN+rVV10 mostly bound small adsorbates too strongly, with mean errors of 23% for atoms, radicals and CO on bare metals, 31% for other molecules there and 41% on bare conducting compounds. Against the RPA on its own structures, on Cu, Ru, Mo and TiN, r²SCAN+rVV10 bound molecules more strongly by 0.42 eV on average (44%, in 38 cases), and atoms and radicals by 0.45 eV (12%, in 17). rev-vdW-DF2 did so by 21% and 13%. In 70 random cases, two searches that were at least as thorough as this one differed by over 0.05 eV in five (by up to 1.2 eV, or about 50%), and in a sixth only one of them found a minimum with the molecule whole. So a lower structure is missed in a few per cent or more. In 25 cases, 1.3 to 2 times the area moved the energy by 0.02 eV on average (1%), and 0.19 at most. On ten metallic faces two more held layers moved CO's and O's energies by 0.06 eV on average (2%), and by 0.13 at most.", "notes": ["The full, ordered layer is an idealised ending."], "adsorption_energy_eV": {"r²SCAN+rVV10": -1.14, "rev-vdW-DF2": -1.07, "vdW-DF2": -0.94}, "agreement": "The 3 functionals agree on the sign. They span 0.20 eV, or 18% of r²SCAN+rVV10's value.", "lower_product_from_another_start": {"about": "So in r²SCAN+rVV10 the whole adsorbate is at best metastable. The barrier to this wasn't calculated and may be high, and other products may lie lower.", "binding": "It has become C4H12N (with H from the slab, with no bond to the surface). Within the slab 1 O–H bond opened.", "energy_from_the_same_zero_eV": {"r²SCAN+rVV10": -1.22, "rev-vdW-DF2": -1.15, "vdW-DF2": -0.97}}, "log10_of_the_desorption_rate_per_s": {"about": "Only an estimate, which takes the binding energy for the barrier. Its prefactor of 1e16 per second is assumed, and could be off by two or three powers of ten. Each 0.1 eV of error in the energy is about another, and r²SCAN+rVV10 mostly binds too strongly, so the true rate is probably higher, and may lie outside the range. A reaction may come first.", "150 °C": {"r²SCAN+rVV10": 2, "range_over_the_functionals": [2, 5]}, "300 °C": {"r²SCAN+rVV10": 6, "range_over_the_functionals": [6, 8]}}, "in_r²SCAN+rVV10": {"geometry": {"about": "A bond here is a distance within 0.4 Å of the sum of two covalent radii, or 0.3 Å with H.", "binding": "No atom of it is within bonding distance of the surface. It accepts 1 hydrogen bond.", "hydrogen_bonds_ang": [{"surface O–H···N": 1.42}], "height_of_its_lowest_N_over_the_outermost_O_ang": 2.38, "its_most_changed_bonds_free_and_adsorbed_ang": {"C–N": [[1.461, 1.475]]}, "largest_move_in_the_slab_but_for_H_ang": {"O": 0.05}, "shortest_distance_to_its_periodic_images_ang": 4.25}, "parts_of_the_energy_eV": {"straining_the_slab": 0.43, "straining_the_adsorbate": 0.04, "between_its_periodic_images_without_the_slab": 0.0, "joining_the_two_in_those_shapes": -1.61}, "rVV10's_term_within_the_whole_eV": -0.41, "bader_charges_e": {"net_on_the_adsorbate's_atoms": 0.14, "at_its_closest_bonds_before_and_after": {"surface H (which had bonds to 1 O)": [0.61, 0.61], "adsorbate N (which had bonds to 1 C and 2 H)": [-1.04, -1.07]}}, "dipole_of_the_free_adsorbate_debye": 1.37, "work_function_clean_and_covered_eV": [3.53, 2.69], "structure": {"about": "In Å, from the slab's nearest atom, with z along the outward normal.", "cell_ang": [[10.347, 0.0, 0.0], [-5.174, 8.961, 0.0], [0.0, 0.0, 31.0]], "adsorbate": ["C 3.05 -3.40 2.14", "C 1.54 -3.17 2.08", "C 1.19 -1.70 1.88", "C -0.30 -1.47 1.76", "N -0.56 -0.09 1.30", "H 3.54 -2.98 1.26", "H 3.48 -2.91 3.02", "H 3.30 -4.46 2.21", "H 1.11 -3.74 1.24", "H 1.07 -3.56 2.99", "H 1.68 -1.35 0.97", "H 1.60 -1.11 2.72", "H -0.71 -2.13 1.00", "H -0.81 -1.68 2.71", "H -0.20 0.60 1.94", "H -1.55 0.08 1.14"], "nearest_atoms_of_the_slab": ["H 0.00 0.00 0.00", "H 2.89 -4.52 -0.05", "O 2.87 -1.53 -1.12", "O 0.28 -3.02 -1.11", "O 0.28 -0.03 -1.06", "O -2.30 -1.52 -1.11", "O -2.30 1.44 -1.11", "O 2.87 -4.52 -1.01", "O 5.46 -3.03 -1.12", "H -2.32 -4.54 -0.05", "Ti 1.18 -1.57 -2.13", "Ti -1.49 -0.03 -2.17", "Ti -1.40 -2.95 -2.14", "O 0.28 -6.01 -1.12", "Ti 3.77 -2.95 -2.14", "Ti 1.06 -4.51 -2.14", "O -2.30 -4.52 -1.01", "H -4.93 -0.04 -0.05", "O 2.87 1.45 -1.12", "O 0.28 2.94 -1.11"]}}, "as_the_other_functionals_relaxed_it": {"rev-vdW-DF2": {"lattice_longer_by_percent": 0.1, "distance_from_its_C_to_H_ang": 2.32}, "vdW-DF2": {"lattice_longer_by_percent": 2.5, "distance_from_its_H_to_H_ang": 2.07}}, "orbital_levels_from_the_vacuum_eV": {"about": "An empty level within 1.2 eV of the vacuum is left out.", "r²SCAN+rVV10": {"free_adsorbate": {"highest_filled": -5.62}}}, "runs_below": "They are those on the slab with its adsorbate, and any that ran out of memory. The references' had like inputs, and are left out with their warnings. The first steps were stopped after six on purpose, which the DFT code can call a failure.", "run_times": ["relaxations with a learned potential, and not DFT (128 atoms): 42 s on one shared H100.", "search for poses with the learned potential PET-MAD-S 1.6.0 and D3 (128 atoms): 1,849 s on 16 vCPUs (AMD EPYC).", "r²SCAN+rVV10 first steps from several poses in the DFT code, 4 runs (128 atoms): 566 to 1,181 s each on 8 vCPUs (AMD EPYC).", "r²SCAN+rVV10 relaxation, 4 runs (128 atoms): 618 to 1,309 s each on 8 vCPUs (AMD EPYC).", "run in the DFT code that needed more memory, 2 runs: 444 to 660 s each on 8 vCPUs (AMD EPYC).", "r²SCAN+rVV10 single point (128 atoms): 503 s on 16 vCPUs (AMD EPYC).", "r²SCAN+rVV10 single point (128 atoms): 727 s on 8 vCPUs (AMD EPYC).", "rev-vdW-DF2 relaxation, 2 runs (128 atoms): 362 to 631 s each on 8 vCPUs (AMD EPYC).", "rev-vdW-DF2 single point, 2 runs (128 atoms): 129 to 162 s each on 8 vCPUs (AMD EPYC).", "vdW-DF2 relaxation, 2 runs (128 atoms): 387 to 793 s each on 8 vCPUs (AMD EPYC).", "vdW-DF2 single point, 2 runs (128 atoms): 92 to 101 s each on 16 vCPUs (AMD EPYC)."]}